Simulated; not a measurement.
{"material": "Cu₇In₃ with Co on 6 of 28 Cu sites", "family": "alloyed compounds of solder joints and wire bonds", "design": {"compound": "Cu7In3", "pad_additive": "Co", "pad_percent": 20, "solder_additive": "none", "solder_percent": 50}, "formula": "Cu11Co3In6", "started_from": "a measured structure of the plain compound (Koster et al., Acta Crystallographica B 36, 3094, 1980; Crystallography Open Database 2106156)", "space_group_of_that_start": "P-1", "method": "r²SCAN, at 0 K, with the cell and atoms relaxed and without spin–orbit coupling", "check_against_measurements": {"summary": "For plain compounds the change of volume passed its check against diffraction, where differences between two missed by 1.6 percentage points (root mean square, 106 crystals), or 2.1 for those of Fe and Co (19). So did an additive's effect on it in alloys without Fe or Co, missing by 0.8 in 10 series. The heat was compared with calorimetry on 52 crystals, and on 11 additions, whose effects it missed by 3.7 kJ for each mole of atoms, against a bar of 2.5, and the energy above rivals is unchecked.", "properties": {"change of volume": {"bar": "missed, with an error in an additive's effect of 1.01 percentage points in alloys with Fe or Co, the only ones that missed, against a bar of 1 and 1.7 for predicting no change", "least_change_taken_as_resolved": "2.2 percentage points"}, "heat of reaction": {"bar": "missed, with an error in a change of 11 kJ for each mole of atoms, against a bar of 8 and 27 for predicting no change", "least_change_taken_as_resolved": "11.1 kJ/mol of atoms"}}}, "warnings": "The compound is in the lowest of the ordered structures that were tried, which isn't always the one that is known, and it may form only when hot or under pressure. Most measured compounds of Cu, Ni, Fe and Co give out more heat than is calculated, so a positive heat needn't mean that one doesn't form. The rivals are the elements and a list of binary compounds, calculated in the same way, with no solid solutions or ternary compounds. Phonons aren't tested.", "volume_change_on_forming_from_the_solid_elements_percent": -8.86, "heat_of_formation_kJ_per_mole_of_atoms": 2.77, "energy_above_its_rivals_kJ_per_mole_of_atoms": 5.65, "rivals_lowest_mixture_by_shares_of_the_atoms": {"Co": 0.15, "In": 0.064, "Cu7In3": 0.786}, "largest_move_of_an_atom_on_relaxing_angstrom": 0.13, "largest_strain_of_the_cells_shape_percent": 0.4, "passes_the_test_of_stability": false, "test_of_stability": "On relaxing, no atom moves by over 0.6 Å and the cell's shape strains by at most 12%. The crystal also lies at most 5 kJ for each mole of atoms above its rivals, or, if the compound without additives already lies above its own rivals, at most 5 kJ more than that.", "volume_cubic_angstrom_per_atom": 14.37, "density_g_per_cm3": 9.04, "structure_before_relaxing": {"cell_angstrom": [[6.6373, 0.0, 0.0], [0.0346, 9.0083, 0.0], [1.2391, 2.8702, 9.4368]], "symbols": ["Co", "Co", "Cu", "Cu", "Cu", "Cu", "Cu", "Cu", "Co", "Co", "Cu", "Cu", "Cu", "Cu", "Cu", "Cu", "Co", "Co", "Cu", "Cu", "Cu", "Cu", "Cu", "Cu", "Cu", "Cu", "Cu", "Cu", "In", "In", "In", "In", "In", "In", "In", "In", "In", "In", "In", "In"], "fractional_positions": [[0.0, 0.0, 0.0], [0.0, 0.0, 0.5], [0.033, 0.981, 0.251], [0.967, 0.019, 0.749], [0.069, 0.765, 0.915], [0.931, 0.235, 0.085], [0.144, 0.24, 0.287], [0.856, 0.76, 0.713], [0.153, 0.572, 0.772], [0.847, 0.428, 0.228], [0.157, 0.541, 0.304], [0.843, 0.459, 0.696], [0.227, 0.45, 0.563], [0.773, 0.55, 0.437], [0.245, 0.857, 0.664], [0.755, 0.143, 0.336], [0.273, 0.15, 0.582], [0.727, 0.85, 0.418], [0.304, 0.145, 0.061], [0.696, 0.855, 0.939], [0.339, 0.002, 0.838], [0.661, 0.998, 0.162], [0.444, 0.706, 0.866], [0.556, 0.294, 0.134], [0.461, 0.694, 0.346], [0.539, 0.306, 0.654], [0.471, 0.413, 0.866], [0.529, 0.587, 0.134], [0.079, 0.72, 0.482], [0.921, 0.28, 0.518], [0.142, 0.265, 0.817], [0.858, 0.735, 0.183], [0.207, 0.472, 0.056], [0.793, 0.528, 0.944], [0.322, 0.836, 0.104], [0.678, 0.164, 0.896], [0.382, 0.006, 0.366], [0.618, 0.994, 0.634], [0.482, 0.364, 0.379], [0.518, 0.636, 0.621]]}, "structure_after_relaxing": {"cell_angstrom": [[6.6869, -0.0188, -0.0114], [0.0093, 9.0606, -0.0084], [1.224, 2.8748, 9.4825]], "symbols": ["Co", "Co", "Cu", "Cu", "Cu", "Cu", "Cu", "Cu", "Co", "Co", "Cu", "Cu", "Cu", "Cu", "Cu", "Cu", "Co", "Co", "Cu", "Cu", "Cu", "Cu", "Cu", "Cu", "Cu", "Cu", "Cu", "Cu", "In", "In", "In", "In", "In", "In", "In", "In", "In", "In", "In", "In"], "fractional_positions": [[0.0, 0.0, 0.0], [-0.0, 0.0, 0.5], [0.03192, 0.98209, 0.24958], [0.96808, 0.01791, 0.75042], [0.06786, 0.76533, 0.91221], [0.93214, 0.23467, 0.08779], [0.14323, 0.23663, 0.29273], [0.85677, 0.76337, 0.70727], [0.15495, 0.57065, 0.77109], [0.84505, 0.42935, 0.22891], [0.15947, 0.54012, 0.30504], [0.84053, 0.45988, 0.69496], [0.22788, 0.44759, 0.56692], [0.77212, 0.55241, 0.43308], [0.23923, 0.85272, 0.66694], [0.76077, 0.14728, 0.33306], [0.25885, 0.14642, 0.57545], [0.74115, 0.85358, 0.42455], [0.29964, 0.14598, 0.06438], [0.70036, 0.85402, 0.93562], [0.33415, 0.0032, 0.83095], [0.66585, 0.9968, 0.16905], [0.43722, 0.70607, 0.86919], [0.56278, 0.29393, 0.13081], [0.46935, 0.70108, 0.34083], [0.53065, 0.29892, 0.65917], [0.47032, 0.41257, 0.86602], [0.52968, 0.58743, 0.13398], [0.08173, 0.7161, 0.48352], [0.91827, 0.2839, 0.51648], [0.13757, 0.2644, 0.81992], [0.86243, 0.7356, 0.18008], [0.20454, 0.46896, 0.05999], [0.79546, 0.53104, 0.94001], [0.32223, 0.83941, 0.09836], [0.67777, 0.16059, 0.90164], [0.38307, 0.00376, 0.36957], [0.61693, 0.99624, 0.63043], [0.48251, 0.36286, 0.37985], [0.51749, 0.63714, 0.62015]]}, "additives_sites": "One ordered arrangement, the lowest that the learned potential PET-MAD found on relaxing candidates. It also gave the starting volume.", "moments_from_a_parallel_start_bohr_magnetons": [1.53, 1.67, 0.02, 0.02, 0.01, 0.01, 0.0, 0.0, 1.64, 1.64, 0.0, 0.0, 0.01, 0.01, 0.02, 0.02, 1.7, 1.7, 0.0, 0.0, 0.01, 0.01, 0.0, 0.0, 0.01, 0.01, 0.0, 0.0, -0.01, -0.01, -0.02, -0.02, -0.01, -0.01, -0.0, -0.0, -0.01, -0.01, -0.01, -0.01], "unused_percentage": "Where the design's additive is \"none\", nothing is added, and the percentage beside it has no effect.", "run_times": ["search of arrangements with the learned potential PET-MAD (40 atoms): 296 s on 16 vCPUs (AMD EPYC).", "r²SCAN relaxation of the cell (40 atoms): 5,064 s on 16 vCPUs (AMD EPYC).", "r²SCAN relaxation of the cell, 2 runs (40 atoms): 5,695 to 7,109 s each on 60 vCPUs (AMD EPYC)."]}